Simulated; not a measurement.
{"formula": "FePt", "space_group": "C2/m", "property": "Bader charges", "method": {"name": "r²SCAN, with Bader's analysis of the density", "program": "our DFT code", "known_error": "In our tests on over 100 crystals, our DFT code's and VASP's mean charges of an element differed by 0.01 e in the median, and by about 0.3 e at most, in perchlorates, where our DFT code's match a calculation with all the electrons."}, "notes": ["A Bader charge is not an oxidation state: in a salt it's usually smaller, and in an alloy it also counts how the atoms share the space.", "Our own script averages the atoms' charges, and gives any maximum of the density on a bond between two like atoms of a non-metal or metalloid to those atoms.", "Electrons between the atoms, as in an electride, count as an atom's unless the density has a maximum there.", "The values leave out spin–orbit coupling.", "The remaining notes are on the crystal's structure and ground state.", "r²SCAN puts the magnetic metals Cr, Fe and Co too low in energy beside many of their compounds, so one that has been made can seem unstable, most of all where that element is among its competing phases.", "r²SCAN can give a metal moments that are too large, or that the real one lacks, and can choose the wrong order."], "caution": "The crystal's structure or ground state is in some doubt; see the notes after the results.", "values": {"mean_charges_e": {"Fe": 0.73, "Pt": -0.73}, "mean_basin_volumes_Å3": {"Fe": 10.4, "Pt": 17.6}}, "structure": {"cell": {"a": 8.945, "b": 2.727, "c": 4.655, "beta": 99.57}, "sites": [["Fe", "4i", 0.123, 0, 0.3547], ["Pt", "4i", 0.3759, 0, 0.1531]], "relaxed_in": "r²SCAN", "starting_structure": "a calculated one from the Alexandria database"}, "ground_state": {"method": "r²SCAN", "program": "our DFT code", "energy_above_hull_meV_per_atom": 63, "magnetic_order": "ferromagnetic"}, "notes_on_the_results": {"notes": ["The remaining notes are on the crystal's structure and ground state.", "The crystal lies 63 meV per atom above another structure of this formula, a measured one (COD 1540807) in space group P4/mmm."]}, "run_times": {"this_property": ["Our DFT code, r²SCAN single point with Bader charges (4 atoms, 3,960 k-points, spin-polarised): 60 s on 16 vCPUs (AMD EPYC)."]}}